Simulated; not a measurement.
{"formula": "FrAgCu2Se2", "space_group": "C2/m", "property": "spin–orbit splittings at the band edges", "method": {"name": "r²SCAN with spin–orbit coupling", "program": "dft", "known_error": "In our tests on 11 semiconductors with no atom heavier than tellurium, r²SCAN's split-off energies were typically 5% under the measured ones (in Carrier and Wei, arXiv:cond-mat/0403409), while its gaps are usually too narrow, and its spin splittings have had only one test against measurement (Sakano et al., arXiv:1205.3005)."}, "notes": ["The bands, and so the gap, were made self-consistent with spin–orbit coupling, with no atom moved.", "The crystal has an inversion, which with time reversal keeps every level twofold, so no band's spins are split.", "Coordinates of k are in the reciprocal axes of the conventional cell.", "The remaining notes are on the crystal's structure and ground state.", "Nearly all the compounds of Fr from which the hull is built are copies of like elements' compounds, so a missing competing phase is likelier than usual.", "r²SCAN+rVV10 puts Cu's and Ag's filled d levels too high, so such a compound's gap is typically 0.6 to 1.1 eV too narrow, and can close."], "structure": {"cell": {"a": 9.894, "b": 5.296, "c": 7.057, "beta": 91.16}, "sites": [["Fr", "2a", 0, 0, 0], ["Ag", "2d", 0, 0.5, 0.5], ["Cu", "4f", 0.25, 0.25, 0.5], ["Se", "4i", 0.3176, 0, 0.7461]], "relaxed_in": "r²SCAN+rVV10", "starting_structure": "a guess, made by putting other elements into another crystal's structure, with its cell estimated from like compounds, by learned potentials and a fit to DFT's volumes"}, "values": {"r²SCAN_gap_without_the_coupling_eV": 1.81, "r²SCAN_gap_with_the_coupling_eV": 1.77, "valence_top_at": "zone-boundary point k = (0, 0, 0.5)", "conduction_bottom_at": "near k = (0.01, 0, 0.19)", "valence_spin_splitting_meV": 0, "valence_spin_splitting_coefficient_α_eV_Å": 0, "conduction_spin_splitting_meV": 0, "conduction_spin_splitting_coefficient_α_eV_Å": 0}, "ground_state": {"method": "r²SCAN+rVV10", "program": "dft", "energy_above_hull_meV_per_atom": 73, "magnetic_order": "none"}, "notes_on_the_results": {"notes": ["Without the coupling, neither edge is a threefold level that lies clear of the other bands, so no split-off energy is given."]}, "run_times": {"this_property": ["r²SCAN single point, 2 runs (6 atoms): 17 s (60 k-points) and 44 s (240 k-points) on 4 vCPUs (Intel Xeon).", "r²SCAN single point with band energies, 2 runs (6 atoms, 60 k-points): 20 s (bands at 35 k-points) and 35 s (bands at 88 k-points) on 4 vCPUs (Intel Xeon).", "r²SCAN+SOC single point with band energies (6 atoms, 60 k-points, with a search for the band edges over many further k-points): 2.6 min on 16 vCPUs (Intel Xeon).", "Together these used 49 vCPU-minutes."]}}